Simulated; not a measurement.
{"formula": "Rb4PaNp3S8", "space_group": "R-3m", "property": "Bader charges", "method": {"name": "r²SCAN+rVV10, with Bader's analysis of the density", "program": "our DFT code", "known_error": "In our tests on over 100 crystals, our DFT code's and VASP's mean charges of an element differed by 0.01 e in the median, and by about 0.3 e at most, in perchlorates, where our DFT code's match a calculation with all the electrons."}, "notes": ["A Bader charge is not an oxidation state: in a salt it's usually smaller, and in an alloy it also counts how the atoms share the space.", "Our own script averages the atoms' charges, and gives any maximum of the density on a bond between two like atoms of a non-metal or metalloid to those atoms.", "Electrons between the atoms, as in an electride, count as an atom's unless the density has a maximum there.", "The values leave out spin–orbit coupling.", "The remaining notes are on the crystal's structure and ground state.", "Few compounds of Pa have been made, so a missing competing phase is likelier than usual.", "A partly filled 5f shell has several states in r²SCAN, and a calculation can end in one that is up to 0.1 eV per atom above the lowest, with another gap and another ranking of the magnetic orders.", "The ground state's moments on protactinium and neptunium are the spins alone, without the orbital moments that spin–orbit coupling brings. The real moments on protactinium and neptunium, and their order, may be quite different, or they may vanish.", "r²SCAN+rVV10 can give a metal moments that are too large, or that the real one lacks, and can choose the wrong order."], "caution": "The crystal's structure or ground state is in some doubt; see the notes after the results.", "structure": {"cell": {"a": 8.234, "c": 22.964}, "sites": [["Rb", "3a", 0, 0, 0], ["Rb", "9e", 0.5, 0, 0], ["Pa", "3b", 0, 0, 0.5], ["Np", "9d", 0.5, 0, 0.5], ["S", "6c", 0, 0, 0.2331], ["S", "18h", 0.1634, 0.8366, 0.5661]], "relaxed_in": "r²SCAN+rVV10", "starting_structure": "a calculated one from the Alexandria database"}, "values": {"mean_charges_e": {"Rb": 0.79, "Pa": 2.14, "Np": 1.82, "S": -1.34}, "mean_basin_volumes_Å3": {"Rb": 27.4, "Pa": 20.9, "Np": 21.6, "S": 31.8}}, "ground_state": {"method": "r²SCAN+rVV10", "program": "our DFT code", "energy_above_hull_meV_per_atom": 13, "magnetic_order": "ferromagnetic", "kind_of_order_is_decided_in_this_method": false}, "notes_on_the_results": {"notes": ["The remaining notes are on the crystal's structure and ground state.", "The magnetic order is undecided, since the lowest states are too close to rank with confidence.", "The ground state's Fermi level lies about 0.3 eV above a gap of about 0.5 eV, with 2 electrons between them for every 16 atoms. r²SCAN puts the filled 5f levels of protactinium and neptunium too high and the empty ones too low, which can close a gap, and then makes its magnetic order unreliable.", "Spin–orbit coupling takes the ground state's density of states at the Fermi level from 0.29 to 0.46 per eV per atom."]}, "run_times": {"this_property": ["Our DFT code, r²SCAN+rVV10 single point with Bader charges (16 atoms, 8×8×8 k-mesh, spin-polarised): 2.9 min on 16 vCPUs (Intel Xeon)."]}}